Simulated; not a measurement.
{"formula": "Y5CoTe4", "space_group": "I4/m", "property": "refractive index and optical absorption", "method": {"name": "r²SCAN+rVV10 by independent particles, moved to HSE06's gap, without excitons, local fields, phonons or spin–orbit coupling", "program": "dft", "known_error": "We have no test on magnets, and in our tests on 54 other crystals with direct gaps over 1.2 eV, it missed the refractive index measured below the gap by 3% on average."}, "notes": ["In a magnet one shift for all transitions is crude, and those within an ion's own shell, which colour many such crystals, are missing. Its magnetic order, with its orbitals, has less symmetry than the given structure, and so adds to any difference between polarisations. Domains, or warmth, would average that part out. If p, d or f levels of Te form a band edge, spin–orbit coupling mixes them, which can brighten a weak or forbidden transition, though not one that parity forbids.", "HSE06 can open a false gap in a magnetic chalcogenide, pnictide or intermetallic compound of V, Cr, Fe, Co or Ni that is really a metal, or make a real gap far too wide: in one of our tests three times the measured one.", "The onsets share the error of HSE06's gap. In our tests on 44 magnetic insulators of 3d metals, HSE06 missed the measured gap, mostly an edge of absorption, by 0.7 eV on average, and was usually too wide.", "The remaining notes are on the crystal's structure and ground state.", "r²SCAN+rVV10 can choose the wrong magnetic order, or give one to a crystal that really has none."], "caution": "Some of these results are doubtful; see the notes after them.", "values": {"refractive_index_at_long_wavelengths": 3.94, "electronic_permittivity": 15.6, "refractive_index_at_589_nm": 3.44, "refractive_index_at_589_nm_by_polarisation": {"across c": 3.5, "along c": 3.32}, "birefringence_at_long_wavelengths": 0.379, "birefringence_at_589_nm": 0.243, "abbe_number": null, "onset_of_direct_absorption_at_1_per_μm_eV": 0.59, "onset_above_band_gap_eV": 0.1, "onset_of_direct_absorption_at_10_per_μm_eV": 1.08, "direct_absorption_at_589_nm_per_μm": 26, "efficiency_of_an_ideal_solar_cell_0.5_μm_thick_by_direct_absorption_percent": 13.6}, "structure": {"cell": {"a": 9.651, "c": 6.088}, "sites": [["Y", "2a", 0, 0, 0], ["Y", "8h", 0.2475, 0.4113, 0], ["Co", "2b", 0, 0, 0.5], ["Te", "8h", 0.0902, 0.6911, 0]], "relaxed_in": "r²SCAN+rVV10", "starting_structure": "a calculated one from the Alexandria database"}, "ground_state": {"method": "r²SCAN+rVV10", "program": "dft", "energy_above_hull_meV_per_atom": 41, "magnetic_order": "antiferromagnetic"}, "notes_on_the_results": {"notes": ["Every transition is moved up by 0.26 eV, which makes the least direct gap 0.59 eV, as in HSE06. The band gap in HSE06 is 0.49 eV, and without phonons nothing is absorbed between the two.", "The transition across r²SCAN+rVV10's least direct gap is weak: its Kane energy 2|p|²/m is 0.05 eV, as a mean over polarisations (0.07 across c and 0.00 along c). The first transition at that point whose mean Kane energy is 1 eV or more lies 2.54 eV higher.", "The polarisations' onsets lie close together: their spread, from where one reaches 1 per μm to where all do, is 0.08 eV.", "Up to 8 eV, the mean ε₂, smoothed by 0.1 eV, has peaks of 9.8 at 1.2 eV, 11 at 2.9 eV, 10 at 4.4 eV and 10 at 5.8 eV.", "Light of 589 nm lies above the direct gap, so the index there is the real part of a complex one, which we haven't tested and which can change fast with the wavelength. The mean index rises by 0.0129 from 656 to 486 nm, for an Abbe number of 188.4, which doesn't count, since the crystal absorbs at or near those wavelengths.", "Sunlight (AM1.5G) offers 66.8 mA/cm² above the band gap of 0.49 eV, of which a film 500 nm thick on a mirror, with no reflection at its front, absorbs 62.4 by direct transitions. With only the radiative loss of a perfect absorber with that gap, a film's efficiency would be 13.6%.", "The order of its spins splits polarisations that the given structure makes alike, so the spread of the onsets is unsure, and the birefringence may owe something to that order.", "The remaining notes are on the crystal's structure and ground state.", "The ground state's band edges weren't searched for again with spin–orbit coupling, so its gap with that may be too wide.", "Calculated moments can open a gap as narrow as this crystal's in one that is really a metal, as r²SCAN's do in TaSe₂, though a real gap may also be wider."]}, "run_times": {"this_property": ["HSE06 single point with band energies, 4 runs (20 atoms, 18 k-points, spin-polarised): from 90 s (bands at 14 k-points) to 1.8 min (bands at 15 k-points) on 32 vCPUs (AMD EPYC), summing to 6.5 min.", "PBEsol+U single point, 2 runs (20 atoms, 6 k-points, spin-polarised): 16 to 19 s each on 4 vCPUs (AMD EPYC).", "PBEsol+U search for the lowest filling of the orbitals (20 atoms, 6 k-points, spin-polarised, light settings): 53 s on 4 vCPUs (AMD EPYC).", "r²SCAN+rVV10 single point with independent-particle optics (20 atoms, 75 k-points, 297 bands, k·p interpolation between the k-points, spin-polarised): 4.4 min on 16 vCPUs (AMD EPYC).", "r²SCAN+rVV10 single point with independent-particle optics (20 atoms, 75 k-points, 1 k-point for the optics, 86 empty bands, spin-polarised): 2.9 min on 16 vCPUs (Intel Xeon).", "Together these used 5.5 vCPU-hours."]}}